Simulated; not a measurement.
{"title": "A matched pair for the selective deposition of C-doped Si: SiH₃Me, with no inhibitor, on bare Si and on Si₂N₂O", "precursor": "SiH₃Me [methylsilane]", "series": ["Selective deposition: each precursor, with no inhibitor, on two surfaces. The first is bare Si(100), with buckled dimers (p(2×2)), and the second is amorphous Si₂N₂O with 1.7 NH₂, 3.4 OH and 3.4 NH per nm²", "Selective deposition: SiH₃Me [methylsilane], with no inhibitor, on two surfaces. The first is bare Si(100), with buckled dimers (p(2×2)), and the second is each member in turn"], "method": "Plane-wave PAW DFT, on periodic slabs. Learned potentials quenched any glass and proposed the poses and paths, and r²SCAN+rVV10 refined the lowest, so it gives the structures, bond lengths and charges. The other functionals' energies are single points on those structures, with hybrids only where the slab has a gap. A lower pose or path may exist, and only a few sorts of first reaction were searched.", "known_errors": "Such calculations failed our test of whether they predict a measured selectivity. A kinetic rule, which we fixed beforehand, turned their energies into a call of growth on one surface, on the other, or with no selectivity. It was right for 22 of 50 published cases (44%), where always saying “no selectivity” is right for 25. Of the 25 selective cases it got 6 and had 3 backwards, and it called 9 of the other 25 selective. Where all the functionals agreed it was right for 19 of 38. On 24 further cases it got 11, as does that same guess. This tests the slabs, the energies and that rule together, and says nothing of any one energy's accuracy. The simpler comparisons of rates that are given here weren't tested themselves, and neither they nor the methods' agreement should be read as a forecast of whether or where a film grows. Each surface is one small, ideal patch, which is taken to stay as it is. A rate is that of the most reactive site that was found, however scarce, so a face with few such sites can seem as reactive as one with many. Steps, grain boundaries, dirt, later reactions, the precursor's decomposition in the gas and the growth of nuclei are left out, so a ratio of first steps' rates isn't a film's selectivity. This method's transition states missed our check against measurements: r²SCAN+rVV10 put 18 of 19, mostly of small molecules on silicon and metals, lower against the gas than experiments do, and was off by 0.38 eV on average (76% of their mean size, or 3.7 decades in a rate at 250 °C), and rev-vdW-DF2 by 0.30 eV (59%). A second check judged r²SCAN+rVV10's mean errors by pass marks that we fixed beforehand. Its measurements are mostly of small molecules, and its desorptions mostly of weakly bound ones, near 200 K. The 55 free-energy barriers to desorption from metals were 22% off, mostly too high, which passes, but is no better than guessing one value for all (rev-vdW-DF2 was 30% off, mostly too low, and misses). Without Au and Ag r²SCAN+rVV10's error is 32%, which would miss. The 31 on bare oxides and graphite were 18% off, which passes (rev-vdW-DF2 was 29% off, and misses). The 20 prefactors of desorption were 1.5 decades off, mostly too high, which only just passes, but is no better than guessing one value for all. The 16 free-energy barriers to a first reaction on metals were 26% off, mostly too low, which misses (rev-vdW-DF2 was 26% off, mostly too low, and misses). The 14 free-energy barriers to a layer's decomposition on metals were 51% off, mostly too high, which misses, and is no better than guessing one value for all (rev-vdW-DF2 was 50% off, and misses). The worst was four times too high, in a perfect layer that left its fragments no free site, and 3 more layers gave no value. The 10 chances that a precursor reacts at a collision were 4.2 decades off, too high in 8, which misses, and is no better than guessing one value for all (rev-vdW-DF2 was 4.0 decades off, too high in 8, and misses). About half of those references are our estimates from the dose that saturates a face, whereas the calculation is for its best site. The 12 chances that H₂ or CH₄ reacts at a collision with a metal were 1.6 decades off, too high in 12, which passes (rev-vdW-DF2 was 1.0 decades off, too high in 10, and passes). The 43 full layers' densities were 27% off, which misses. On metals the outcome was right for 42 of 43 molecules that react on heating, and 18 of 27 that leave whole, which misses. Another 5 of its slowest cases hadn't ended. No rate was checked for a precursor of Mo, Ru or Hf, on a native oxide, or for any precursor on a layer. The Si₂N₂O slab isn't in its lowest form. The values here count from the slab as it was prepared, unless they say otherwise.", "definitions": "Energies are electronic ones, in eV, with no zero-point term. A binding energy, a top and a reaction energy count from the surface and the molecule apart, and are negative where they lie lower. A reaction's top is its highest saddle, or what stands in for one, and its products may lie higher still. Its barrier is that top above the whole molecule's bound state, as it's given. No barrier was searched between that state and the gas or a path's start, so the desorption barrier is taken as the binding's size. A reaction's values are those of the site where its path was followed, and its product may lie lower at another. A table of the fastest reaction's rates takes each method's own fastest at each temperature. A star marks what is bound to the surface, and ·H a molecule or ligand that has taken up a hydrogen.", "rates": {"about": "Rates are by transition-state theory, from each named method's energies on r²SCAN+rVV10's structures, with a value for each temperature. The spread is the range of the methods' logarithms. rev-vdW-DF2 and optB88-vdW are close kin, so their agreement shows little. Gases are ideal, with their translation, rigid rotation, symmetry number and spin. Calculated vibrations are r²SCAN+rVV10's harmonic ones, of the whole molecule and of the surface's light atoms that it engages. A small imaginary one counts as real, and any under 50 cm⁻¹ is raised to that. Estimated vibrations come from a rule of ours, which turns a gas's rigid motions into soft vibrations and is fitted to calculated ones, so their prefactors are only typical ones. On 919 calculated states, most of them outside that fit, it misses the free energy's thermal part by 12% on average (about 13-fold in a rate at 280 °C), and by far more with bulky ligands, so it's shifted to match a like calculated state where there is one. Every site is taken to cover 0.2 nm², to match the calculated one, to ignore its neighbours and to trap each molecule that strikes it while it's empty. Desorption follows from that by detailed balance. “At once” marks a constant over kT/h, about 10¹³ s⁻¹, where this theory fails and no spread is given. A reaction's rate is how fast an unreacted site is converted for good, if that were its only reaction. A product can fall back until its by-product leaves, or until a further step uses it up, which is assumed to take a second. Only the time that a site spends unreacted is counted, so a rate can exceed that step's. The rate includes the wait for a molecule, so it can't exceed the collisions, and methods that all reach that limit may still differ on the barrier. Tunnelling, other conformers and a weakly bound molecule's free gliding are left out, so the spread isn't the whole error. These are single steps on an ideal face, and not rates of growth.", "celsius": [400, 500, 600], "pressures_Pa": {"precursor": 10}}, "surfaces": {"bare Si": {"is": "bare Si(100), with buckled dimers (p(2×2))", "note": "The p(2×2) buckling stands in for the real face's closely related c(4×2).", "slab's_band_edges_from_the_vacuum_eV": {"r²SCAN+rVV10": {"highest_filled": -5.35, "lowest_empty": -4.9}, "HSE06-D3(BJ)": {"highest_filled": -5.51, "lowest_empty": -4.7}}}, "Si₂N₂O": {"is": "amorphous Si₂N₂O with 1.7 NH₂, 3.4 OH and 3.4 NH per nm²", "note": "This is one patch of 1.2 nm² of one glass, whose sites differ from each other and from other patches'. Its top has tetrahedra that share an edge, which may be unusually reactive.", "slab's_band_edges_from_the_vacuum_eV": {"r²SCAN+rVV10": {"highest_filled": -5.58, "lowest_empty": -1.13}, "HSE06-D3(BJ)": {"highest_filled": -6.24, "lowest_empty": -1.03}}}}, "precursor_on_the_clean_surfaces": {"Si₂N₂O": {"cell": "1.18 nm², 115 atoms before the gas, 1×1 k-points and 540 eV", "whole_molecule": {"held_by": "no bond or hydrogen bond, going by distances", "shortest_distances_Å": {"its H to the face's H": 2.03}, "bader_charge_of_the_bound_molecule_e": 0.01, "binding_energy_eV": {"r²SCAN+rVV10": -0.4, "rev-vdW-DF2": -0.35, "optB88-vdW": -0.48, "HSE06-D3(BJ)": -0.48, "ωB97M-V": -0.44, "spread": "0.13 eV (32%)"}, "vibrations": "calculated", "desorption": {"log10_prefactor_per_second_at_500_C": 14.7, "log10_rate_constant_per_second": {"r²SCAN+rVV10": [12.9, 13.2, "at once"], "rev-vdW-DF2": ["at once", "at once", "at once"], "optB88-vdW": [12.3, 12.6, 12.8], "HSE06-D3(BJ)": [12.3, 12.6, 12.8], "ωB97M-V": [12.6, 12.8, 13.0]}}}, "fastest_reaction_by_r²SCAN+rVV10_at_500_C": {"equation": "O–H* + SiH₃Me → O–SiH₂Me* + H₂", "sort": "exchange of its H with the face's O–H", "lengths_at_its_top_Å": {"O–H, parting": 1.06, "Si–H, parting": 1.86, "H–H, forming": 1.31, "Si–O, forming": 1.8}, "barrier_eV": {"r²SCAN+rVV10": 1.37, "rev-vdW-DF2": 1.33, "optB88-vdW": 1.4, "HSE06-D3(BJ)": 1.38, "ωB97M-V": 1.51, "spread": "0.18 eV (13%)"}, "top_eV": {"r²SCAN+rVV10": 0.97, "rev-vdW-DF2": 0.98, "optB88-vdW": 0.92, "HSE06-D3(BJ)": 0.91, "ωB97M-V": 1.07, "spread": "0.16 eV (16%)"}, "reaction_energy_with_the_by_product_in_the_gas_eV": {"r²SCAN+rVV10": -1.14, "rev-vdW-DF2": -1.08, "optB88-vdW": -1.22, "HSE06-D3(BJ)": -1.12, "ωB97M-V": -1.13, "spread": "0.14 eV (12%)"}, "desorption_barrier_of_the_by_product_eV": "The products lie under 0.1 eV higher apart than where the path ended, which may be a strained state.", "vibrations": "calculated", "log10_prefactor_per_second_at_500_C": 11.4}, "log10_rate_of_the_fastest_reaction_per_site_per_second": {"r²SCAN+rVV10": [-6.5, -5.5, -4.8], "rev-vdW-DF2": [-6.5, -5.6, -4.8], "optB88-vdW": [-6.0, -5.2, -4.4], "HSE06-D3(BJ)": [-6.0, -5.1, -4.4], "ωB97M-V": [-7.2, -6.2, -5.3], "spread": [1.2, 1.1, 0.9]}, "other_reactions": [{"equation": "N–H* + SiH₃Me → N–SiH₂Me* + H₂", "r²SCAN+rVV10": {"top_eV": 1.14, "reaction_energy_with_the_by_product_in_the_gas_eV": -0.56}}]}}, "comparison": {"about": "These are calculated steps on ideal slabs, and no forecast of whether or where a film grows, even where the methods agree. A rule that we built on such steps called 22 of 50 published cases of selective deposition rightly (44%), where always saying “no selectivity” gets 25. What follows comes from the same states as the rates above. The precursor's uptake is how often an empty site gains it for at least a second. Where the bound molecule stays that long, every collision is assumed to count, less any that a calculated saddle before that state turns back. Otherwise it's the collisions times the chance of its likeliest reaction that leaves its central atom there. It has a range where a product can fall back or carry that atom off, or where the whole molecule, if it ignored its neighbours, would fill most sites but leaves within a second, as the further step that uses that state up takes a second or no time. Where r²SCAN+rVV10 has a by-product leave within that second, its calculated exit is the further step, and gives no range.", "log10_of_the_precursor's_uptake_on_bare Si_over_that_on_Si₂N₂O": {"r²SCAN+rVV10": [9.4, 8.1, "6.3 to 7.3"], "rev-vdW-DF2": [8.5, 7.1, "5.0 to 6.7"], "optB88-vdW": [8.2, 7.0, "5.2 to 6.4"], "HSE06-D3(BJ)": [9.5, 8.2, "6.3 to 7.4"], "spread": [1.3, 1.2, 1.3]}, "at_500_C": "By r²SCAN+rVV10, on bare Si the precursor is taken up by reacting (SiH₃Me → SiH₂Me* + H*), at about 10^3 s⁻¹. On bare Si a reaction whose path wasn't found could be faster. On Si₂N₂O the precursor is taken up by reacting (O–H* + SiH₃Me → O–SiH₂Me* + H₂), at about 10^-6 s⁻¹. Its calculated uptake is at least tenfold faster on bare Si by all 4 methods."}, "run_times": {"about": "Measured hours of all the calculations that this pair draws on, most of which other records share. A card is a GPU.", "programs": ["dft", "dft", "PET-MAD-S 1.6.0", "simple-dftd3 1.7"], "r²SCAN+rVV10": {"core_hours": 112.05}, "rev-vdW-DF2": {"core_hours": 7.23}, "optB88-vdW": {"core_hours": 7.06}, "HSE06-D3(BJ)": {"core_hours": 16.44}, "ωB97M-V": {"core_hours": 38.13, "card_hours": 0.01}, "searches, and other runs": {"core_hours": 67.14, "card_hours": 0.09}}}